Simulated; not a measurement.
{"formula": "Nb5Te4", "space_group": "I4/m", "property": "lattice thermal conductivity", "of": {"temperature_K": 300}, "method": {"name": "harmonic phonons by finite displacements in r²SCAN", "program": "Our DFT code for the forces and phonopy 4.13 for the interpolation, with our own scripts for the force constants and sums", "known_error": "In our tests of r²SCAN, 11 of 136 crystals with a measured structure had an imaginary mode, and in 7 crystals whose lowest mode was at 20i to 73i cm⁻¹, VASP's lay within 9 cm⁻¹ of it."}, "notes": ["The electrons are smeared by 0.15 eV, which weakens any anomaly that comes from the Fermi surface.", "In a metal an imaginary mode can depend on the functional: in our test on a compound without moments, one of about 70i cm⁻¹ in r²SCAN was a real 75 in PBEsol.", "The k-points can move a metal's low modes far: in our tests a denser mesh raised one by half in one metal, and made a large imaginary one real in another.", "Wavevectors q are in the reciprocal axes of the conventional cell.", "The values leave out spin–orbit coupling.", "The remaining notes are on the crystal's structure and ground state.", "A real form can lie above another if it is made at high pressure or temperature. DFT can also misrank two forms, as r²SCAN puts rutile above anatase, and hcp Co above bcc."], "structure": {"cell": {"a": 10.377, "c": 3.709}, "sites": [["Nb", "2a", 0, 0, 0], ["Nb", "8h", 0.3131, 0.382, 0], ["Te", "8h", 0.0624, 0.2844, 0]], "relaxed_in": "r²SCAN", "starting_structure": "a measured one from the Crystallography Open Database"}, "values": {"conductivity_W_per_m_K": null}, "ground_state": {"method": "r²SCAN", "program": "our DFT code", "energy_above_hull_meV_per_atom": 17, "magnetic_order": "none"}, "notes_on_the_results": {"notes": ["No conductivity was calculated, since the Boltzmann equation needs every phonon to be real.", "There are imaginary modes at 1 of the 4 wavevectors that were calculated. The lowest calculated mode is 55i cm⁻¹ at q = (1/2, 0, 1/2). It has 62% of its kinetic energy on Nb and 38% on Te. Nb moves furthest. So the crystal, as calculated, would distort at 0 K, unless zero-point motion prevents it. Heat can make such a structure stable, which harmonic phonons can't show.", "The remaining notes are on the crystal's structure and ground state.", "The crystal lies 17 meV per atom above another structure of this formula, one from the Materials Project in space group I4/m too, with much the same sites but 8% larger in volume."]}, "run_times": {"this_property": ["Our DFT code, r²SCAN single point (9 atoms, 384 k-points): 26 s on 4 vCPUs (Intel Xeon).", "Our DFT code, r²SCAN single point, 40 runs: from 15 s (9 atoms, 384 k-points) to 2.2 min (18 atoms, 192 k-points) on 16 vCPUs, summing to 48 min.", "phonopy, phonon spectrum and thermal properties from given force constants (9 atoms): 2 s on 4 vCPUs (Intel Xeon).", "phonopy, phonon density of states from given force constants (9 atoms): 1 s on 4 vCPUs (Intel Xeon).", "Together these used 13 vCPU-hours."]}}